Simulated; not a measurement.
{"formula": "BaLaAgS3", "space_group": "Pnma", "property": "relaxed structure and formation energy", "method": {"name": "r²SCAN+rVV10", "program": "dft"}, "notes": ["A learned potential took the relaxation's first steps, and DFT finished it. No distortion of lower symmetry was looked for, except any that an order of spins or orbitals brings, so the crystal may be unstable against one.", "The hull is built from a list of measured and predicted phases of these elements, in the same method. Most of those were relaxed by a learned potential and then loosely by DFT, which in a few left the potential's cell as it was.", "In our tests the cohesive energies of 22 transition metals missed by 0.4 eV per atom on average, and a compound carries its elements' errors in proportion.", "A label such as S1 counts that element's sites, in the structure's order.", "r²SCAN+rVV10 puts Cu's and Ag's filled d levels too high, so such a compound's gap is typically 0.6 to 1.1 eV too narrow, and can close."], "caution": "Some of these results are doubtful; see the notes after them.", "structure": {"cell": {"a": 10.778, "b": 4.237, "c": 13.64}, "sites": [["Ag", "4c", 0.2388, 0.25, 0.2227], ["Ba", "4c", 0.2713, 0.25, 0.4978], ["La", "4c", 0.0109, 0.25, 0.7407], ["S", "4c", 0.0466, 0.25, 0.1171], ["S", "4c", 0.2568, 0.25, 0.8298], ["S", "4c", 0.4208, 0.25, 0.1067]], "relaxed_in": "r²SCAN+rVV10", "before_relaxation": {"source": "a calculated one from the Open Quantum Materials Database", "space_group": "Pnma", "cell": {"a": 10.895, "b": 4.26, "c": 13.776}, "sites": [["Ag", "4c", 0.2338, 0.25, 0.2235], ["Ba", "4c", 0.2775, 0.25, 0.4983], ["La", "4c", 0.0163, 0.25, 0.7387], ["S", "4c", 0.041, 0.25, 0.1203], ["S", "4c", 0.2611, 0.25, 0.8301], ["S", "4c", 0.4137, 0.25, 0.1074]]}}, "values": {"formation_energy_eV_per_atom": -1.954, "energy_above_hull_meV_per_atom": 0, "cohesive_energy_eV_per_atom": 5.1, "band_gap_eV": 2.14, "gap_is_direct": true, "least_direct_gap_eV": 2.14, "density_g_per_cm3": 5.12, "volume_Å3_per_atom": 25.95, "magnetic_order": "none", "dimensions_of_bonding": 3, "is_polar": false, "nearest_neighbours_Å": {"Ag–S": 2.52, "La–S": 2.89, "Ba–S": 3.14}, "neighbours": {"Ag": "4 S (2 at 2.52 and 2 at 2.57 Å) and 4 La (2 at 3.44 and 2 at 3.46 Å) [AgS₄ tetrahedron]", "Ba": "8 S (7 at 3.14 to 3.36 and 1 at 4.04 Å) and 3 Ag (2 at 3.73 and 1 at 3.77 Å) [1 more S at 4.53 Å]", "La": "6 S at 2.89 to 2.94 Å and 4 Ag (2 at 3.44 and 2 at 3.46 Å) [LaS₆ octahedron, angles 85 to 94°]", "S1": "1 Ag at 2.52 Å, 2 La at 2.94 Å and 3 Ba (2 at 3.32 and 1 at 3.36 Å)", "S2": "2 Ag at 2.57 Å (111° apart), 2 La at 2.90 and 2.92 Å and 2 Ba at 3.14 Å", "S3": "1 Ag at 2.52 Å, 2 La at 2.89 Å and 3 Ba (2 at 3.31 and 1 at 4.04 Å)"}, "lowest_mixture_of_other_formulas": [{"formula": "Ba2LaAg5S6", "space_group": "C2/m", "share_of_atoms": 0.467, "formation_energy_eV_per_atom": -1.266, "structure_is_from": "the Materials Project"}, {"formula": "BaLa2S4", "space_group": "Pnma", "share_of_atoms": 0.467, "formation_energy_eV_per_atom": -2.527, "structure_is_by_analogy": true}, {"formula": "BaS", "space_group": "Fm-3m", "share_of_atoms": 0.067, "formation_energy_eV_per_atom": -2.448, "structure_is_from": "the Materials Project"}], "energy_above_that_mixture_meV_per_atom": -20}, "notes_on_the_results": {"notes": ["Through its 4 S, Ag shares edges with 3 Ba and 4 La, and corners with 2 Ag (Ag–S–Ag 111°) and 4 Ba. Through its 8 S, Ba shares faces with 2 Ba, edges with 3 Ag, 4 Ba and 6 La, and corners with 4 Ag and 4 La. Through its 6 S, La shares edges with 4 Ag, 6 Ba and 2 La, and corners with 4 Ba and 2 La (La–S–La 136°).", "The formation energy is relative to fcc Ag, bcc Ba, double hcp La and orthorhombic S₈.", "Learned potentials relaxed some other structures of this formula and put them higher, and DFT didn't calculate them, so one may still be lower. The nearest is in space group C2/m, and is estimated to lie about 35 meV per atom higher.", "The relaxed crystal is itself among the listed phases, one from OQMD.", "No moments survive from a start with parallel spins.", "The band gap is direct, at Γ."], "on_the_method": {"known_error": "On compounds with a large volume per atom in our tests, it missed measured formation enthalpies by 0.06 eV per atom and volumes by 1.7% on average. Its competing phases and elements may have used any of our builds. Put on one zero, their energies agreed within 0.13 meV per atom in nine of ten, but about one magnetic run in fifty ended in another state."}}, "run_times": {"relaxation_and_ground_state": ["The learned potential PET-MAD, first guess at the structure, which DFT may not use (24 atoms): 22 s on 4 vCPUs (AMD EPYC).", "r²SCAN+rVV10 single point, 2 runs (24 atoms): 11 s (20 k-points, spin-polarised) and 11 s (72 k-points) on 16 vCPUs (AMD EPYC).", "r²SCAN+rVV10 relaxation (24 atoms, 20 k-points, 6 steps): 15 s on 16 vCPUs (AMD EPYC).", "r²SCAN+rVV10 single point with band energies (24 atoms, 20 k-points, bands at 45 k-points): 22 s on 16 vCPUs (AMD EPYC).", "r²SCAN+rVV10 single point with band energies (24 atoms, 20 k-points, bands at 4 k-points): 24 s on 4 vCPUs (AMD EPYC).", "Together these used 19 vCPU-minutes."]}}